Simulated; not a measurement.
{"material": "amorphous ZrO₂", "nominal_atomic_percent": {"O": 66.67, "Zr": 33.33}, "how_its_cells_were_made": "The learned potential PET-MAD-S 1.6 cooled 6 melts of about 99 atoms (starting temperature 3600 to 4200 K) at 80 to 92 K/ps, with its pressure corrected to DFT's, to 45% of their starting temperature, and then to 300 K in a few ps. VASP, in r²SCAN+rVV10 without spin, then relaxed each glass's atoms and volume at 0 K. Springs kept the hot anions from pairing. So fast a quench leaves more disorder than a real glass has, and the composition may really crystallise or unmix.", "cell": "Number 3 of 6. One cell's values scatter about the glass's.", "atoms_in_the_cell": {"O": 66, "Zr": 33}, "structure": {"method": "A learned potential's quench, last relaxed in r²SCAN+rVV10 by our DFT code.", "cubic_cell_side_angstrom": 10.758, "positions_angstrom": {"O": [[1.23, 0.56, 2.39], [9.62, 9.62, 5.01], [9.2, 4.38, 3.44], [9.79, 2.19, 5.27], [5.74, 0.97, 0.03], [10.59, 2.07, 0.83], [10.39, 8.93, 2.05], [2.63, 6.17, 2.23], [3.03, 8.91, 10.02], [6.87, 0.92, 3.76], [0.23, 10.52, 10.2], [4.1, 6.16, 0.14], [3.78, 9.39, 4.07], [5.2, 3.56, 0.63], [2.57, 6.64, 8.89], [10.69, 7.28, 7.11], [8.24, 4.45, 0.35], [8.89, 6.4, 8.97], [4.92, 6.5, 6.86], [0.64, 4.37, 8.64], [2.67, 3.52, 0.59], [7.82, 9.42, 2.57], [1.54, 10.22, 7.47], [9.34, 9.24, 8.51], [4.38, 6.95, 4.44], [5.56, 7.89, 9.26], [5.49, 9.38, 1.3], [0.46, 7.05, 3.51], [2.5, 8.72, 1.95], [6.98, 9.93, 5.91], [4.7, 1.25, 2.58], [5.92, 5.91, 2.31], [8.57, 6.66, 2.23], [0.9, 3.52, 3.41], [4.28, 1.13, 6.18], [0.43, 7.06, 10.74], [2.29, 1.99, 9.18], [10.27, 2.08, 9.07], [4.13, 0.19, 8.67], [9.2, 6.43, 4.89], [4.89, 2.7, 8.7], [8.66, 3.94, 7.5], [10.63, 4.62, 0.83], [10.66, 4.75, 6.24], [3.11, 4.6, 7.34], [7.13, 5.11, 5.87], [6.24, 4.82, 8.91], [4.93, 3.51, 6.08], [6.88, 1.79, 6.15], [7.46, 2.0, 8.79], [3.19, 0.36, 0.43], [7.59, 2.26, 1.35], [9.54, 1.14, 3.08], [4.0, 4.02, 3.72], [4.64, 9.31, 6.66], [7.01, 7.55, 4.06], [6.62, 3.61, 3.66], [2.52, 0.83, 4.41], [2.04, 5.93, 5.31], [7.48, 7.48, 6.99], [1.52, 8.82, 5.31], [9.51, 0.55, 7.07], [8.44, 0.08, 0.33], [6.81, 10.08, 8.86], [7.74, 7.69, 0.15], [1.49, 2.33, 6.37]], "Zr": [[9.39, 6.24, 0.23], [9.31, 3.22, 1.82], [2.03, 10.58, 9.43], [4.98, 9.78, 10.08], [2.48, 7.67, 3.75], [0.86, 3.31, 10.39], [0.18, 5.24, 4.28], [6.67, 3.56, 7.29], [3.99, 2.12, 10.52], [6.81, 0.38, 1.79], [0.7, 1.75, 4.08], [8.98, 0.48, 9.14], [3.32, 2.56, 7.35], [4.16, 4.88, 1.83], [6.7, 7.8, 1.9], [5.9, 7.99, 5.72], [10.38, 2.77, 7.18], [9.38, 8.13, 3.51], [2.33, 7.3, 0.4], [7.48, 5.41, 3.83], [2.99, 10.17, 5.8], [5.37, 2.31, 4.28], [10.26, 10.73, 1.4], [7.68, 8.12, 8.91], [6.88, 3.17, 10.39], [8.43, 0.63, 5.03], [3.96, 5.25, 5.44], [4.61, 6.15, 8.88], [3.13, 10.68, 2.53], [1.39, 5.83, 7.51], [10.58, 9.29, 6.79], [8.88, 5.9, 6.9], [5.89, 0.23, 7.21]]}}, "density": {"method": "The volume that VASP's r²SCAN+rVV10 gave after the learned potential's quench.", "known_error": "It was 4% from the measured density (root mean square) in 45 oxide glasses and dense films.", "g_per_cm3": 5.42}, "thermal_conductivity": {"method": "Calculated by the harmonic theory of Allen and Feldman, in r²SCAN+rVV10 without spin, by our plane-wave PAW DFT code. That relaxed the cell's atoms again at its volume, to 0.003 eV/Å, and found its force constants by perturbation theory, at 500 eV and Γ. They were interpolated to 4×4×4 wavevectors, with the long-ranged forces of the Born charges. A mode's diffusivity sums its couplings to the others by the heat flux, and we gave that sum's delta function a Gaussian's standard deviation of 1.1 meV, which is four spacings of the lower half of the modes. The modes have Bose–Einstein statistics, and the structure is frozen at every temperature. Anharmonicity, the long free paths of sound waves, any electrons' heat and a film's interfaces are left out.", "known_error": "It usually reads low, and it failed its check on films. For about 55 bulk oxide glasses at room temperature, it gave a median 0.8 of the measured value, and 0.65 to 1.1 for eight in ten. About a quarter of those were measured as diffusivities, which we multiplied by our own heat capacities. For 19 oxide and nitride films the median was 0.8 too, but that range was 0.5 to 1.6, and it predicted the changes between one laboratory's films no better than assuming none. In–Zn and In–Ga–Zn oxides read 0.45 to 0.75, and no oxide of Hf or Zr could be checked. Other temperatures are nearly unchecked, and the cold values can be much lower still, as Si₃N₄'s was at 100 K.", "at_300_k_w_per_m_k": 1.04, "along_x_y_and_z_at_300_k_w_per_m_k": [1.04, 1.05, 1.05], "by_temperature_w_per_m_k": {"100 K": 0.503, "150 K": 0.716, "200 K": 0.867, "250 K": 0.972, "300 K": 1.04, "400 K": 1.13, "500 K": 1.18, "600 K": 1.21}}, "dielectric_response": {"method": "Perturbation theory in r²SCAN+rVV10 by our DFT code, on a shifted 2×2×2 mesh, with the ions' part from the harmonic modes at Γ. One soft mode can dominate that part in a cell.", "known_error": "These weren't themselves checked against measurements. In 356 oxide cells both constants were a median 2% above those of a method in VASP, whose static constant erred by about 25% against measured oxides. That one was 1.6 to 1.8 times too high for five of nine films with much La or Zr, and only 0.4 to 0.6 of the four highest measured constants, those of Nb₂O₅, SrTa₂O₆, LaLuO₃ and a bismuth borate.", "electronic_dielectric_constant": 4.69, "static_dielectric_constant": 22.2, "mean_born_charges_e": {"O": -2.6, "Zr": 5.19}}, "run_times": ["r²SCAN+rVV10 relaxation, perturbation theory with a field and Allen–Feldman sums in our DFT code (99 atoms): 603 s on 16 vCPUs (AMD EPYC)."]}